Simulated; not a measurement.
{"formula": "La2RuZn", "space_group": "Amm2", "property": "relaxed structure and formation energy", "method": {"name": "r²SCAN", "program": "dft", "known_error": "On alloys and other crystals with few anions or none in our tests, it missed measured formation enthalpies by 0.05 eV per atom and volumes by 1.5% on average. Its competing phases and elements may have used any of our builds. Put on one zero, their energies agreed within 0.13 meV per atom in nine of ten, but about one magnetic run in fifty ended in another state."}, "notes": ["DFT took every step of the relaxation. No distortion of lower symmetry was looked for, except any that an order of spins or orbitals brings, so the crystal may be unstable against one.", "The hull is built from a list of measured and predicted phases of these elements, in the same method. Most of those were relaxed by a learned potential and then loosely by DFT, which in a few left the potential's cell as it was.", "In our tests the cohesive energies of 22 transition metals missed by 0.4 eV per atom on average, and a compound carries its elements' errors in proportion.", "The states at the Fermi level are averaged over about 0.1 eV.", "A label such as La1 counts that element's sites, in the structure's order.", "The formation energy is relative to double hcp La, hcp Ru and hcp Zn."], "caution": "Some of these results are doubtful; see the notes after them.", "values": {"formation_energy_eV_per_atom": -0.259, "energy_above_hull_meV_per_atom": 122, "cohesive_energy_eV_per_atom": 4.17, "band_gap_eV": 0.0, "states_at_fermi_level_per_eV_per_atom": 0.77, "unenhanced_sommerfeld_coefficient_mJ_per_K2_per_mol_of_atoms": 1.82, "density_g_per_cm3": 7.14, "volume_Å3_per_atom": 25.84, "magnetic_order": "none", "dimensions_of_bonding": 3, "is_polar": true, "nearest_neighbours_Å": {"Ru–Zn": 2.64, "La–Ru": 2.79, "La–Zn": 3.03}, "neighbours": {"La1": "3 Ru (2 at 2.79 and 1 at 3.55 Å, the nearest two 93° apart), 4 Zn at 3.16 Å and 8 La (2 at 3.75, 4 at 3.99 and 2 at 4.05 Å)", "La2": "3 Zn (2 at 3.03 and 1 at 3.21 Å), 4 Ru at 3.25 Å and 8 La (2 at 3.75, 4 at 3.99 and 2 at 4.05 Å)", "Ru": "2 Zn at 2.64 Å and 7 La (2 at 2.79, 4 at 3.25 and 1 at 3.55 Å)", "Zn": "2 Ru at 2.64 Å (124° apart) and 7 La (2 at 3.03, 4 at 3.16 and 1 at 3.21 Å)"}, "lowest_mixture_of_other_formulas": [{"formula": "La5Ru3Zn2", "space_group": "I2_13", "share_of_atoms": 0.781, "formation_energy_eV_per_atom": -0.392, "structure_is_by_analogy": true}, {"formula": "LaZn2", "space_group": "Imma", "share_of_atoms": 0.141, "formation_energy_eV_per_atom": -0.4, "structure_is_from": "the Materials Project"}, {"formula": "La4Ru", "space_group": "I4_1/amd", "share_of_atoms": 0.078, "formation_energy_eV_per_atom": -0.244, "structure_is_from": "Alexandria"}], "energy_above_that_mixture_meV_per_atom": 122, "lower_form_from_a_second_start": {"space_group": "Amm2", "cell": {"a": 4.126, "b": 4.583, "c": 10.684}, "sites": [["La", "2a", 0, 0, 0], ["La", "2b", 0.5, 0, 0.2986], ["Ru", "2a", 0, 0, 0.7765], ["Zn", "2b", 0.5, 0, 0.6045]]}}, "structure": {"cell": {"a": 4.663, "b": 4.052, "c": 10.938}, "sites": [["La", "2a", 0, 0, 0], ["La", "2b", 0.5, 0, 0.2689], ["Ru", "2a", 0, 0, 0.6756], ["Zn", "2b", 0.5, 0, 0.5628]], "relaxed_in": "r²SCAN", "before_relaxation": {"source": "a calculated one from the Alexandria database", "space_group": "Amm2", "cell": {"a": 4.466, "b": 4.165, "c": 10.964}, "sites": [["La", "2a", 0, 0, 0], ["La", "2b", 0.5, 0, 0.275], ["Ru", "2a", 0, 0, 0.7056], ["Zn", "2b", 0.5, 0, 0.5704]]}}, "notes_on_the_results": {"notes": ["Started from a learned potential's guess instead, DFT relaxes the crystal into another form, with space group Amm2 and 25.25 Å³ per atom, which is 31 meV per atom lower.", "Neighbours in that form: La1 has 1 Ru at 2.39 Å, 4 Zn at 3.28 Å and 6 La (4 at 3.76 and 2 at 3.80 Å) [2 more Ru at 3.74 Å]. La2 has 3 Zn (2 at 3.09 and 1 at 3.27 Å), 4 Ru at 3.09 Å and 6 La (4 at 3.76 and 2 at 3.80 Å). Ru has 5 La (1 at 2.39 and 4 at 3.09 Å) and 2 Zn at 2.76 Å. Zn has 2 Ru at 2.76 Å (97° apart) and 7 La (2 at 3.09, 1 at 3.27 and 4 at 3.28 Å).", "The other values and the later notes are of the crystal, and not of that form.", "Another structure of this formula, one from OQMD in space group P2_1/m, lies 54 meV per atom below the crystal. That structure has a formation energy of −0.313 eV per atom and 25.4 Å³ per atom, and is listed with 8 atoms in its primitive cell. On its own mesh of k-points, that structure's gap is zero in r²SCAN.", "No lower state came from starting with parallel or opposed spins."]}, "run_times": {"relaxation_and_ground_state": ["The learned potential PET-MAD, first guess at the structure, which DFT may not use (4 atoms): 16 s on 4 vCPUs (Intel Xeon).", "r²SCAN single point, 23 runs: from 12 s (4 atoms, 384 k-points, light settings) to 82 s (8 atoms, 160 k-points, spin-polarised, light settings) on 4 vCPUs (Intel Xeon), summing to 15 min.", "r²SCAN single point, 4 runs (8 atoms, 192 k-points, spin-polarised, light settings): 22 to 29 s each on 16 vCPUs (Intel Xeon), summing to 1.7 min.", "r²SCAN relaxation, 3 runs (4 atoms): from 17 s to 35 s (both of those: 420 k-points, 6 steps) on 4 vCPUs, summing to 70 s.", "r²SCAN relaxation, 2 runs (4 atoms): 48 s (2,048 k-points, 6 steps) and 2.1 min (2,112 k-points, 13 steps) on 16 vCPUs (Intel Xeon).", "r²SCAN single point with band energies (4 atoms, 420 k-points, bands at 351 k-points): 56 s on 4 vCPUs (Intel Xeon).", "Together these used 2.4 vCPU-hours."]}}